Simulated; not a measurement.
{"material": "I4/mcm Pt₃Ge(112) on Fm-3m Ac(110)", "family": "joints between two conductors", "design": {"substrate": "Ac", "film": "Pt3Ge", "fit": 1}, "method": "One abrupt interface between two stoichiometric slabs in vacuum, at 0 K, with the film strained to the substrate. Indices are on the axes of each space group's standard setting. Each crystal was relaxed beforehand in r²SCAN+rVV10 in VASP. The learned potential PET-MAD ranked its faces and endings, and with D3 chose the arrangement, and but for magnetic metals and some other magnets set the film's thinning and inner displacements and each slab's far face, which DFT holds as they are. r²SCAN+rVV10 in our DFT code (PAW, 480 eV, dipole correction) relaxed up to 6 Å on each side of the interface, and the same atoms of each slab alone, for up to three pairs of endings. The values are those of the pair with the highest work of separation less the cost of its two cuts, which is the potential's less what the bare slabs gain in DFT.", "check_against_measurements": {"summary": "The works were compared with published values for 30 pairs. The 6 pairs of solid elements, whose values rest on estimated surface energies, were 0.27 J/m² off (root mean square), but the 24 of a metal on a carbide, nitride or boride, mostly measured as liquid drops and then raised by 28% (the median by which the solid metals' calculated surface energies exceed their liquids' measured surface tensions), were 1.3 J/m² too high on average, and their differences hardly beat predicting none (1.15 against 1.26 J/m²). The work functions of 41 faces, nearly all of elements, were 0.31 eV off, and 0.11 eV too low on average. Works between other compounds, and the distance, are unchecked. About a fifth of the library was added after this comparison: most of its magnets, ordered alloys and semimetals, every crystal of over 24 atoms, and those with Pr, Nd or a noble gas.", "properties": {"work of separation": {"bar": "missed, with an error in a change of 1.18 J/m², against a bar of 0.45 and 1.44 for predicting no change", "least_change_taken_as_resolved": "1.45 J/m²"}, "contact potential": {"bar": "missed, with an error in a change of 0.41 eV, against a bar of 0.30 and 0.82 for predicting no change", "least_change_taken_as_resolved": "0.45 eV"}}}, "warnings": ["Nothing tests how far the two crystals would react in time, or whether this interface could be grown. Other faces, endings or oxygen contents can give very different values."], "caution": "Some of these results are doubtful; see the notes after them.", "substrate": {"formula": "Ac", "space_group": "Fm-3m", "lattice_lengths_A": [5.657, 5.657, 5.657], "face": "(110)", "cells_in_the_ending": 1, "outer_planes_before_relaxing": "Ac, Ac at 2.0 Å", "bare_work_function_eV": 2.81}, "film": {"formula": "Pt3Ge", "space_group": "I4/mcm", "lattice_lengths_A": [5.519, 5.519, 7.98], "face": "(112)", "cells_in_the_ending": 1, "outer_planes_before_relaxing": "Pt₂, Pt at 1.1 Å, Ge₂ at 1.4 Å, Pt at 1.7 Å (the cut goes through a plane of Pt₄, and leaves it partly filled, with Pt₂)", "on_the_relaxed_bare_face": "each element's outermost atom lies at a depth of 0.0 Å for Pt and 0.6 Å for Ge", "note": "The lattice lengths are the unstrained crystal's, and the bare levels the strained film's.", "bare_work_function_eV": 5.01}, "fit": "1 cell of Pt₃Ge(112) on 2 of Ac(110), with [11-1] along [001], in 45.3 Å² and 52 atoms; the film is strained by +2.5% and +1.4% in the plane and −1.7% along its normal", "values": {"work_of_separation_J_per_m2": 5.16, "shortest_distance_across_A": 2.83, "contact_potential_eV": 2.2}, "standard_errors": {}, "definitions": {"work_of_separation_J_per_m2": "The energy to part the interface into two relaxed slabs, with the film still strained.", "shortest_distance_across_A": "The shortest distance between an atom of the substrate and one of the film.", "contact_potential_eV": "The film's work function less the substrate's, on the bare faces that join."}, "search": ["the learned potential PET-MAD, with D3's dispersion, relaxed 30 placings of 3 pairs of endings, and has a work of separation of 3.92 J/m² for this one", "Pt₃Ge ends, before relaxing and in one cell of its face, in Pt₂, Pt at 1.1 Å, Ge₂ at 1.4 Å, Pt at 1.7 Å (the cut goes through a plane of Pt₄, and leaves it partly filled, with Pt₂)"], "other_endings": ["in the same DFT with Pt₃Ge ending in Ge, Pt at 0.3 Å, Pt₄ at 1.4 Å, Pt at 2.5 Å (the cut goes through a plane of Ge₂, and leaves it partly filled, with Ge), which ranks 1.16 J/m² behind: contact potential +2.36 eV and work of separation 3.83 J/m², with a bare work function of 5.17 eV for Pt₃Ge and Pt–Ac nearest across (its joined cell's furthest atom, of Pt, moved 1.98 Å; less sure, for a rearranged joined cell, the start of a reaction or of mixing and a slab that may have changed form)", "in the same DFT with Pt₃Ge ending in Ge₂, Pt at 0.3 Å, Pt₄ at 1.4 Å, Pt at 2.5 Å, which ranks 2.34 J/m² behind: contact potential +2.12 eV and work of separation 2.80 J/m², with a bare work function of 4.93 eV for Pt₃Ge and Pt–Ac nearest across (its joined cell's furthest atom, of Ge, moved 0.69 Å; less sure, for a slab that may have changed form)"], "bonding": "shortest distance across 2.83 Å (Pt–Ac, the film's atom first); contacts within 1.17 times their covalent radii and 0.7 Å of both atoms' shortest: Pt–Ac 44.2 per nm² at 2.83–3.62 Å, Ge–Ac 11.0 per nm² at 3.45–3.64 Å", "structure": {"cell_A": [[0.0, 5.657, 0.0], [-8.0, 0.0, 0.0], [0.0, 0.0, 38.4]], "symbols": "Ac Ac Ac Ac Ac Ac Ac Ac Ac Ac Ac Ac Pt Pt Pt Ge Ge Pt Pt Pt Pt Pt Pt Ge Ge Pt Pt Pt Pt Pt Pt Ge Ge Pt Pt Pt Pt Pt Pt Ge Ge Pt Pt Pt Pt Pt Pt Ge Ge Pt Pt Pt", "substrate_atoms": 12, "positions_from_the_learned_potential_A": [[-2.0, 2.84, 7.12], [-4.01, 0.01, 8.96], [-2.0, 2.84, 10.9], [-4.03, 0.0, 13.03], [-1.87, 2.83, 14.49], [-3.42, 0.21, 17.65], [-6.0, 2.84, 7.12], [-0.01, 0.01, 8.96], [-6.0, 2.84, 10.9], [-7.92, 0.01, 12.6], [-5.67, 2.89, 15.5], [-0.09, 5.58, 16.22], [-6.91, 2.41, 31.28], [-7.36, 5.21, 31.2], [-4.9, 0.71, 30.49], [-5.12, 3.97, 30.6], [-1.07, 3.67, 30.41], [-0.79, 1.29, 29.66], [-2.88, 5.4, 28.92], [-6.65, 5.43, 28.65], [-3.27, 2.73, 29.47], [-6.18, 2.63, 28.69], [-0.82, 3.77, 27.95], [-0.87, 1.32, 27.27], [-4.54, 1.09, 27.71], [-4.79, 4.22, 27.0], [-6.99, 2.58, 26.12], [-2.73, 2.57, 26.12], [-7.33, 5.42, 26.12], [-2.39, 5.39, 26.12], [-4.86, 0.93, 25.22], [-4.87, 4.08, 24.58], [-0.85, 3.84, 24.92], [-0.87, 1.33, 24.27], [-2.98, 5.38, 23.4], [-6.75, 5.37, 23.43], [-3.28, 2.58, 23.36], [-6.47, 2.57, 23.39], [-0.92, 3.79, 22.5], [-1.13, 1.35, 21.8], [-4.86, 0.99, 22.42], [-4.86, 4.14, 21.65], [-7.18, 2.65, 20.64], [-2.51, 2.49, 20.02], [-7.5, 5.48, 20.76], [-2.45, 5.28, 20.57], [-5.05, 0.73, 20.06], [-4.8, 3.09, 19.46], [-0.73, 4.05, 19.22], [-1.21, 2.61, 17.27], [-6.21, 4.63, 18.2], [-6.55, 1.73, 17.97]], "relaxed_positions_A": [[-2.0, 2.84, 7.12], [-4.01, 0.01, 8.96], [-2.0, 2.84, 10.9], [-4.08, 0.04, 12.86], [-2.31, 2.88, 15.17], [-2.31, 0.33, 18.16], [-6.0, 2.84, 7.12], [-0.01, 0.01, 8.96], [-6.0, 2.84, 10.9], [-8.08, 0.03, 13.04], [-6.03, 2.78, 15.14], [1.5, 5.63, 17.98], [-6.69, 1.8, 31.54], [-7.13, 4.6, 31.46], [-4.67, 0.1, 30.76], [-4.89, 3.36, 30.86], [-0.85, 3.07, 30.68], [-0.57, 0.68, 29.93], [-2.65, 4.79, 29.19], [-6.43, 4.82, 28.92], [-3.04, 2.12, 29.74], [-5.96, 2.02, 28.95], [-0.59, 3.16, 28.22], [-0.65, 0.72, 27.54], [-4.32, 0.48, 27.98], [-4.56, 3.61, 27.26], [-6.77, 1.97, 26.39], [-2.51, 1.96, 26.39], [-7.11, 4.81, 26.39], [-2.17, 4.78, 26.38], [-4.63, 0.32, 25.49], [-4.64, 3.47, 24.85], [-0.63, 3.23, 25.18], [-0.64, 0.73, 24.54], [-2.71, 4.73, 23.68], [-6.55, 4.74, 23.68], [-3.07, 1.94, 23.65], [-6.19, 1.94, 23.65], [-0.6, 3.11, 22.76], [-0.57, 0.67, 22.07], [-4.63, 0.33, 22.7], [-4.63, 3.56, 21.86], [-6.72, 1.99, 20.82], [-2.45, 2.02, 20.89], [-7.12, 4.72, 20.88], [-2.06, 4.73, 20.94], [-4.56, 0.13, 20.27], [-4.57, 2.52, 19.57], [-0.59, 3.12, 19.59], [-0.25, 2.55, 17.21], [-4.29, 3.63, 17.43], [-4.22, 0.2, 15.68]], "largest_force_eV_per_A": 0.059}, "notes_on_the_results": {"warnings": ["The joined cell has rearranged, moving an atom of Ac in Ac by 2.2 Å and an atom of Pt in Pt₃Ge by 3.5 Å, and another search could end elsewhere.", "The crystals have begun to react or mix, and the values include that. These atoms have lost at least half of their shortest bonds to their own crystal, and are bonded to the other: 3 Pt of Pt₃Ge (from Pt to Ac).", "In the joined cell, through much of the slab of Ac, some distances between neighbours have changed by about 0.3 Å beyond any strain, so it may no longer have the structure that is named.", "In the joined cell, through much of the slab of Pt₃Ge, some distances between neighbours have changed by about 0.4 Å beyond any strain, so it may no longer have the structure that is named."]}, "run_times": ["structure search with the learned potential PET-MAD and D3 (52 atoms): 153 s on 16 vCPUs (Intel Xeon).", "r²SCAN+rVV10 relaxation of a slab in our DFT code, 5 runs (12 to 52 atoms): 82 to 2,599 s each on 16 vCPUs (AMD EPYC, Intel Xeon).", "r²SCAN+rVV10 single point of a slab in our DFT code, 4 runs (12 to 52 atoms): 54 to 764 s each on 16 vCPUs (Intel Xeon).", "r²SCAN+rVV10 relaxation of a slab in our DFT code, 3 runs (40 atoms): 64 to 154 s each on 16 vCPUs (Intel Xeon).", "r²SCAN+rVV10 single point of a slab in our DFT code, 3 runs (40 atoms): 51 to 64 s each on 16 vCPUs (Intel Xeon)."]}